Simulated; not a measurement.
{"formula": "TlCeAgTe4", "space_group": "P4/nmm", "property": "a calculation that gave no result", "of": {"calculation": "relaxation and ground state"}, "method": {"name": "r²SCAN+rVV10", "program": "dft"}, "structure": {"origin_choice": 2, "cell": {"a": 4.461, "c": 21.832}, "sites": [["Tl", "2c", 0.25, 0.25, 0.147], ["Ag", "2a", 0.75, 0.25, 0], ["Ce", "2c", 0.25, 0.25, 0.5973], ["Te", "2c", 0.25, 0.25, 0.446], ["Te", "2c", 0.25, 0.25, 0.9139], ["Te", "4f", 0.75, 0.25, 0.2916]], "relaxed_in": null, "starting_structure": "a calculated one, made by putting other elements into a structure from the Materials Project or the Crystallography Open Database and relaxing it with the learned potential PET-OMat"}, "notes_on_the_results": {"notes": ["The electrons settled in another state when the bands were calculated."]}, "run_times": {"relaxation_and_ground_state": ["r²SCAN+rVV10 single point, 8 runs (14 atoms, spin-polarised): from 72 s to 3.1 min (both of those: 32 k-points, light settings) on 4 vCPUs (Intel Xeon), summing to 19 min.", "r²SCAN+rVV10 single point, 8 runs (spin-polarised, light settings): from 56 s (14 atoms, 128 k-points) to 3.3 min (28 atoms, 32 k-points) on 16 vCPUs (Intel Xeon), summing to 13 min.", "r²SCAN+rVV10 relaxation, 10 runs (spin-polarised): from 3.1 min (14 atoms, 256 k-points, 4 steps) to 11 min (28 atoms, 128 k-points, 4 steps) on 16 vCPUs (Intel Xeon), summing to 75 min.", "r²SCAN+rVV10 relaxation, 2 runs (28 atoms, spin-polarised): 38 min (81 k-points, 7 steps) and 78 min (128 k-points, 4 steps) on 32 vCPUs (Intel Xeon).", "r²SCAN+rVV10 single point (14 atoms, 72 k-points, light settings): 15 s on 4 vCPUs (Intel Xeon).", "r²SCAN+rVV10 single point with band energies, 4 runs (28 atoms, 128 k-points, bands at 56 k-points, spin-polarised): 4.4 to 6.9 min each on 16 vCPUs (Intel Xeon), summing to 22 min.", "r²SCAN+rVV10 single point with band energies (28 atoms, 128 k-points, bands at 56 k-points, spin-polarised): 7.0 min on 32 vCPUs (Intel Xeon).", "Together these used 96 vCPU-hours."]}}